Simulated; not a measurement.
{"material": "ZrC on 4H-SiC(000-1)", "family": "contacts to silicon carbide", "design": {"semiconductor": "4H-SiC", "face": "(000-1)", "contact": "ZrC"}, "name": "ZrC on 4H-SiC(000-1)", "semiconductor": "4H-SiC", "semiconductor_face": "(000-1)", "contact": "ZrC", "contact_structure": "rock salt", "contact_space_group": "Fm-3m", "spin": "none, so any magnetic order is left out", "terminating_element": null, "segregated_element": null, "method": "Periodic cells of alternating semiconductor and contact, each with two interfaces and its own orientation of the contact, which takes the strain. The learned potential PET-MAD chose each cell's endings and arrangement. Our DFT code then relaxed all but the semiconductor's middle in r²SCAN (PAW, 480 eV). A barrier joins r²SCAN's Fermi level to the bulk's HSE06 band edges through the electrostatic potential in that middle, with spin–orbit coupling in the valence edge. It is the named face's, and the interface energy is the mean of that face's and the opposite one's. The interface energy is against the bulk semiconductor and the strained contact, whose strain energy is the learned potential's, at the chemical potentials given, which are in the middle of any range that is left free, and against the pure element for any added atoms. That with no reservoir has each cell at the potentials that favour it least, of those that the two crystals allow. A relaxation has settled once its forces are under 0.12 eV/Å and the next step promises under 0.03 eV, or once they are under 0.35 eV/Å and two steps have gained under 0.03 eV.", "check_against_measurements": {"summary": "This method failed its comparison with measurements on such contacts. Against 8 published barriers of cleanly laid or reacted contacts on bare 6H-SiC, it was 0.39 eV off (root mean square), and 0.18 eV too high on average. Seven more, on oxygen-covered 3C-SiC, were 0.71 eV too low. Over all 15, the difference between two contacts was 0.51 eV off, which is worse than the 0.41 eV of predicting none, and had the right sign in only 12 of 23 pairs that differ by 0.2 eV or more. Most compounds, and interface energies, are unchecked. The calculated gaps are 0.11 to 0.14 eV under the measured ones in Hara's thesis (Kyoto University). So these values are this method's, and aren't known to be a real contact's.", "properties": {}}, "notes": ["with one cell, the barrier is that of the arrangement found, and another search could give a different one", "on this polar face the barrier is rough, as the potential's slope in the semiconductor's middle is followed in a straight line to the face", "every interface is clean and at 0 K; the search lets the outer 3 to 4 Å of each crystal mix, which for a reactive metal can take up most or all of the contact, as that may be only 11 Å thick", "the search is short and can miss the lowest arrangement, and the barriers have no image lowering or band bending", "the k-mesh is shifted to leave out the zone's centre, so states at a band's very edge aren't sampled; a negative barrier means that the Fermi level lies in the band, and its size is rough", "VASP supplied the band edges' small steps from the k-mesh to the true extrema, and the spin–orbit shift", "the search could add or remove outer atoms, so the element that meets the contact needn't be the one that usually ends this face"], "electron_barrier_eV": 1.72, "hole_barrier_eV": 1.42, "hse06_band_gap_eV": 3.14, "interface_energy_J_per_m2": 1.85, "interface_energy_with_no_reservoir_J_per_m2": 2.12, "values_are": "means over the cells", "cells_without_a_result": 0, "barrier_standard_error_eV": 0.27, "barrier_standard_error_is": "from the 0.27 eV by which such a contact's cells usually scatter", "chemical_potentials_against_the_elements_eV": {"Si": -0.36, "C": -0.36, "Zr": -1.77}, "cells": [{"contact_face": "(111)", "contact_strains_percent": [4.7, 4.7], "area_angstrom2": 73.7, "formula": "C116Si81Zr42", "electron_barrier_eV": 1.72, "hole_barrier_eV": 1.42, "interface_energy_J_per_m2": 1.85, "rough_electron_barrier_at_the_opposite_face_eV": 1.97, "k_mesh": [4, 4, 1], "largest_force_eV_per_angstrom": 0.097, "relaxation_settled": true, "thickest_mixed_layer_angstrom": 0.0, "contact_atoms": 77, "contact_atoms_over_3.6_angstrom_from_the_semiconductors": 56, "structure_from_the_learned_potential": {"lattice_angstrom": [[9.227, 0.0, 0.0], [4.614, 7.991, 0.0], [3.04, 1.664, 38.434]], "species": ["Zr", "Zr", "Zr", "Zr", "Zr", "Zr", "Zr", "C", "C", "C", "C", "C", "C", "C", "Zr", "Zr", "Zr", "Zr", "Zr", "Zr", "Zr", "Si", "Si", "Si", "Si", "Si", "Si", "Si", "Si", "Si", "C", "C", "C", "C", "C", "C", "C", "C", "C", "Si", "Si", "Si", "Si", "Si", "Si", "Si", "Si", "Si", "C", "C", "C", "C", "C", "C", "C", "C", "C", "Si", "Si", "Si", "Si", "Si", "Si", "Si", "Si", "Si", "C", "C", "C", "C", "C", "C", "C", "C", "C", "Si", "Si", "Si", "Si", "Si", "Si", "Si", "Si", "Si", "C", "C", "C", "C", "C", "C", "C", "C", "C", "Si", "Si", "Si", "Si", "Si", "Si", "Si", "Si", "Si", "C", "C", "C", "C", "C", "C", "C", "C", "C", "Si", "Si", "Si", "Si", "Si", "Si", "Si", "Si", "Si", "C", "C", "C", "C", "C", "C", "C", "C", "C", "Si", "Si", "Si", "Si", "Si", "Si", "Si", "Si", "Si", "C", "C", "C", "C", "C", "C", "C", "C", "C", "Si", "Si", "Si", "Si", "Si", "Si", "Si", "Si", "Si", "C", "C", "C", "C", "C", "C", "C", "C", "C", "Si", "Si", "Si", "Si", "Si", "Si", "Si", "Si", "Si", "C", "C", "C", "C", "C", "C", "C", "C", "C", "Zr", "Zr", "Zr", "Zr", "Zr", "Zr", "Zr", "C", "C", "C", "C", "C", "C", "C", "Zr", "Zr", "Zr", "Zr", "Zr", "Zr", "Zr", "C", "C", "C", "C", "C", "C", "C", "Zr", "Zr", "Zr", "Zr", "Zr", "Zr", "Zr", "C", "C", "C", "C", "C", "C", "C", "Zr", "Zr", "Zr", "Zr", "Zr", "Zr", "Zr", "C", "C", "C", "C", "C", "C", "C"], "cartesian_positions_angstrom": [[12.296, 7.127, -15.538], [5.729, 4.846, -15.511], [8.327, 2.582, -15.51], [8.988, 5.963, -15.511], [5.041, 1.422, -15.502], [2.408, 3.699, -15.502], [1.75, 0.279, -15.501], [8.358, 7.89, -14.088], [4.371, 3.336, -14.085], [10.307, 2.155, -14.085], [5.082, 6.808, -14.026], [6.942, 1.038, -14.022], [11.013, 5.538, -14.024], [7.683, 4.461, -14.004], [10.282, 7.405, -12.973], [3.831, 5.246, -12.97], [8.918, 0.732, -12.964], [3.066, 1.795, -12.947], [7.091, 6.399, -12.861], [9.659, 3.998, -12.859], [6.296, 2.986, -12.858], [7.784, 2.624, -10.466], [6.068, 5.275, -10.464], [9.222, 5.436, -10.46], [4.562, 2.626, -10.432], [1.601, 2.646, -10.427], [3.069, 0.068, -10.43], [4.665, 7.936, -10.333], [6.182, 0.069, -10.333], [12.229, 5.319, -10.33], [6.175, 3.496, -9.868], [9.269, 3.606, -9.864], [7.627, 6.23, -9.862], [7.751, 0.892, -9.734], [4.585, 6.166, -9.729], [10.737, 6.268, -9.723], [1.546, 0.894, -9.702], [4.612, 0.894, -9.704], [3.077, 3.549, -9.7], [6.16, 3.527, -7.924], [9.247, 3.576, -7.922], [7.662, 6.227, -7.922], [7.715, 0.894, -7.856], [4.603, 6.196, -7.853], [10.752, 6.238, -7.851], [1.545, 0.896, -7.842], [4.606, 0.892, -7.843], [3.08, 3.547, -7.841], [7.689, 4.443, -7.311], [6.161, 1.772, -7.256], [9.237, 1.806, -7.255], [6.141, 7.101, -7.253], [4.634, 4.421, -7.253], [10.766, 4.452, -7.252], [9.2, 7.1, -7.252], [12.303, 7.107, -7.239], [3.077, 1.778, -7.217], [6.157, 1.778, -5.356], [7.689, 4.442, -5.38], [9.218, 7.102, -5.355], [9.23, 1.789, -5.356], [10.763, 4.444, -5.355], [12.304, 7.105, -5.347], [3.077, 1.777, -5.338], [4.622, 4.434, -5.355], [6.15, 7.102, -5.354], [7.694, 0.892, -4.723], [9.224, 3.56, -4.726], [10.762, 6.218, -4.722], [1.535, 0.889, -4.72], [3.076, 3.556, -4.72], [4.614, 6.212, -4.722], [4.618, 0.888, -4.72], [6.159, 3.552, -4.726], [7.686, 6.212, -4.726], [7.69, 0.888, -2.832], [9.227, 3.552, -2.832], [10.765, 6.215, -2.832], [1.538, 0.888, -2.832], [3.076, 3.552, -2.832], [4.614, 6.215, -2.832], [4.614, 0.888, -2.832], [6.152, 3.552, -2.832], [7.69, 6.215, -2.832], [0.0, 0.0, -2.209], [1.538, 2.664, -2.209], [3.076, 5.327, -2.209], [3.076, 0.0, -2.209], [4.614, 2.664, -2.209], [6.152, 5.327, -2.209], [6.152, 0.0, -2.209], [7.69, 2.664, -2.209], [9.227, 5.327, -2.209], [0.0, 0.0, -0.315], [1.538, 2.664, -0.315], [3.076, 5.327, -0.315], [3.076, 0.0, -0.315], [4.614, 2.664, -0.315], [6.152, 5.327, -0.315], [6.152, 0.0, -0.315], [7.69, 2.664, -0.315], [9.227, 5.327, -0.315], [7.69, 0.888, 0.315], [9.227, 3.552, 0.315], [10.765, 6.215, 0.315], [1.538, 0.888, 0.315], [3.076, 3.552, 0.315], [4.614, 6.215, 0.315], [4.614, 0.888, 0.315], [6.152, 3.552, 0.315], [7.69, 6.215, 0.315], [7.69, 0.888, 2.203], [9.227, 3.552, 2.203], [10.765, 6.215, 2.203], [1.538, 0.888, 2.203], [3.076, 3.552, 2.203], [4.614, 6.215, 2.203], [4.614, 0.888, 2.203], [6.152, 3.552, 2.203], [7.69, 6.215, 2.203], [6.152, 1.776, 2.826], [7.69, 4.44, 2.826], [9.227, 7.103, 2.826], [9.227, 1.776, 2.826], [10.765, 4.44, 2.826], [12.303, 7.103, 2.826], [3.076, 1.776, 2.826], [4.614, 4.44, 2.826], [6.152, 7.103, 2.826], [6.152, 1.776, 4.725], [7.689, 4.438, 4.725], [9.227, 7.102, 4.725], [9.225, 1.776, 4.722], [10.765, 4.439, 4.725], [12.302, 7.101, 4.725], [3.077, 1.776, 4.721], [4.614, 4.439, 4.725], [6.152, 7.101, 4.721], [7.689, 0.887, 5.354], [9.226, 3.548, 5.355], [10.764, 6.214, 5.353], [1.537, 0.887, 5.346], [3.076, 3.549, 5.354], [4.617, 6.215, 5.355], [4.612, 0.889, 5.354], [6.151, 3.551, 5.359], [7.688, 6.214, 5.355], [1.536, 0.886, 7.23], [4.615, 0.89, 7.245], [7.689, 6.202, 7.247], [3.082, 3.553, 7.247], [7.68, 0.89, 7.247], [9.22, 3.547, 7.248], [4.617, 6.209, 7.248], [6.152, 3.549, 7.255], [10.764, 6.211, 7.25], [3.081, 5.325, 7.851], [6.146, 0.002, 7.853], [9.231, 0.003, 7.854], [9.222, 5.318, 7.855], [3.069, -0.002, 7.856], [1.538, 2.654, 7.857], [4.617, 2.663, 7.874], [7.684, 2.66, 7.879], [6.154, 5.32, 7.878], [7.678, 7.97, 9.742], [9.219, 0.02, 9.744], [1.563, 2.663, 9.748], [12.302, 5.337, 9.763], [10.753, 7.975, 9.765], [9.237, 5.318, 9.767], [4.615, 2.643, 9.787], [6.134, 5.337, 9.793], [7.703, 2.665, 9.795], [10.765, 6.209, 10.302], [4.606, 6.215, 10.392], [3.07, 3.564, 10.389], [7.68, 0.866, 10.396], [9.226, 3.551, 10.408], [4.62, 0.884, 10.415], [7.708, 6.216, 10.415], [6.151, 3.548, 10.484], [1.538, 0.886, 10.512], [7.468, 4.918, 12.378], [6.664, 1.593, 12.38], [4.179, 3.925, 12.402], [3.43, 0.421, 12.436], [10.072, 2.669, 12.439], [4.803, 7.32, 12.447], [10.717, 6.134, 12.523], [3.475, 5.768, 13.53], [2.856, 2.35, 13.531], [5.44, 0.041, 13.535], [6.752, 6.845, 13.538], [8.696, 1.225, 13.545], [9.404, 4.6, 13.548], [6.109, 3.472, 13.627], [8.065, 3.076, 15.014], [5.478, 5.366, 15.017], [4.782, 1.971, 15.02], [12.042, 7.691, 15.041], [8.714, 6.506, 15.045], [11.393, 4.209, 15.046], [1.493, 0.807, 15.065], [4.789, 7.29, 16.283], [3.456, 0.42, 16.284], [6.763, 1.56, 16.292], [4.122, 3.85, 16.29], [10.074, 2.7, 16.285], [7.427, 4.998, 16.292], [10.719, 6.133, 16.271], [2.815, 2.324, 17.665], [6.106, 3.468, 17.658], [9.403, 4.608, 17.654], [6.759, 6.893, 17.665], [3.471, 5.755, 17.65], [5.445, 0.042, 17.653], [8.744, 1.192, 17.664], [1.492, 0.804, 18.974], [4.788, 1.943, 18.973], [8.085, 3.088, 18.972], [5.445, 5.371, 18.972], [11.378, 4.228, 18.972], [8.742, 6.512, 18.972], [12.038, 7.653, 18.972], [4.126, 3.845, 20.298], [7.424, 4.992, 20.298], [10.72, 6.13, 20.29], [3.473, 0.421, 20.296], [4.786, 7.27, 20.296], [6.769, 1.562, 20.298], [10.061, 2.708, 20.297], [2.795, 2.323, 21.658], [6.106, 3.465, 21.645], [9.405, 4.617, 21.66], [6.772, 6.901, 21.659], [3.458, 5.745, 21.659], [5.454, 0.03, 21.659], [8.75, 1.169, 21.659]]}, "structure_relaxed_in_r2scan": {"lattice_angstrom": [[9.227, 0.0, 0.0], [4.614, 7.991, 0.0], [3.03, 1.681, 38.381]], "species": ["Zr", "Zr", "Zr", "Zr", "Zr", "Zr", "Zr", "C", "C", "C", "C", "C", "C", "C", "Zr", "Zr", "Zr", "Zr", "Zr", "Zr", "Zr", "Si", "Si", "Si", "Si", "Si", "Si", "Si", "Si", "Si", "C", "C", "C", "C", "C", "C", "C", "C", "C", "Si", "Si", "Si", "Si", "Si", "Si", "Si", "Si", "Si", "C", "C", "C", "C", "C", "C", "C", "C", "C", "Si", "Si", "Si", "Si", "Si", "Si", "Si", "Si", "Si", "C", "C", "C", "C", "C", "C", "C", "C", "C", "Si", "Si", "Si", "Si", "Si", "Si", "Si", "Si", "Si", "C", "C", "C", "C", "C", "C", "C", "C", "C", "Si", "Si", "Si", "Si", "Si", "Si", "Si", "Si", "Si", "C", "C", "C", "C", "C", "C", "C", "C", "C", "Si", "Si", "Si", "Si", "Si", "Si", "Si", "Si", "Si", "C", "C", "C", "C", "C", "C", "C", "C", "C", "Si", "Si", "Si", "Si", "Si", "Si", "Si", "Si", "Si", "C", "C", "C", "C", "C", "C", "C", "C", "C", "Si", "Si", "Si", "Si", "Si", "Si", "Si", "Si", "Si", "C", "C", "C", "C", "C", "C", "C", "C", "C", "Si", "Si", "Si", "Si", "Si", "Si", "Si", "Si", "Si", "C", "C", "C", "C", "C", "C", "C", "C", "C", "Zr", "Zr", "Zr", "Zr", "Zr", "Zr", "Zr", "C", "C", "C", "C", "C", "C", "C", "Zr", "Zr", "Zr", "Zr", "Zr", "Zr", "Zr", "C", "C", "C", "C", "C", "C", "C", "Zr", "Zr", "Zr", "Zr", "Zr", "Zr", "Zr", "C", "C", "C", "C", "C", "C", "C", "Zr", "Zr", "Zr", "Zr", "Zr", "Zr", "Zr", "C", "C", "C", "C", "C", "C", "C"], "cartesian_positions_angstrom": [[12.307, 7.121, -15.593], [5.739, 4.842, -15.559], [8.342, 2.577, -15.558], [9.002, 5.959, -15.564], [5.052, 1.421, -15.553], [2.424, 3.692, -15.55], [1.767, 0.277, -15.555], [8.369, 7.892, -14.087], [4.384, 3.329, -14.092], [10.33, 2.162, -14.098], [5.099, 6.787, -14.048], [6.984, 1.05, -14.047], [11.014, 5.551, -14.045], [7.694, 4.457, -14.008], [10.313, 7.436, -13.031], [3.81, 5.24, -13.022], [8.965, 0.698, -13.032], [3.076, 1.792, -12.975], [7.098, 6.396, -12.898], [9.681, 4.004, -12.896], [6.31, 2.969, -12.895], [7.786, 2.612, -10.448], [6.059, 5.272, -10.451], [9.224, 5.444, -10.446], [4.57, 2.608, -10.44], [1.605, 2.652, -10.439], [3.046, 0.068, -10.442], [4.624, 7.952, -10.379], [6.177, 0.035, -10.375], [12.254, 5.327, -10.375], [6.173, 3.491, -9.86], [9.27, 3.605, -9.858], [7.623, 6.23, -9.855], [7.718, 0.888, -9.707], [4.593, 6.188, -9.715], [10.751, 6.244, -9.706], [1.522, 0.902, -9.715], [4.605, 0.872, -9.716], [3.093, 3.55, -9.714], [6.158, 3.522, -7.913], [9.25, 3.574, -7.912], [7.659, 6.226, -7.911], [7.699, 0.892, -7.848], [4.608, 6.204, -7.852], [10.758, 6.225, -7.847], [1.536, 0.899, -7.854], [4.602, 0.883, -7.853], [3.085, 3.545, -7.852], [7.69, 4.441, -7.303], [6.15, 1.77, -7.242], [9.23, 1.803, -7.247], [6.143, 7.107, -7.242], [4.633, 4.424, -7.248], [10.771, 4.444, -7.241], [9.203, 7.094, -7.247], [12.304, 7.104, -7.228], [3.074, 1.775, -7.218], [6.151, 1.777, -5.351], [7.689, 4.44, -5.375], [9.216, 7.1, -5.353], [9.229, 1.788, -5.353], [10.765, 4.44, -5.351], [12.303, 7.104, -5.344], [3.075, 1.776, -5.342], [4.622, 4.433, -5.354], [6.151, 7.103, -5.352], [7.692, 0.891, -4.72], [9.224, 3.558, -4.722], [10.761, 6.217, -4.72], [1.534, 0.889, -4.717], [3.078, 3.554, -4.717], [4.614, 6.212, -4.72], [4.614, 0.885, -4.716], [6.158, 3.551, -4.722], [7.685, 6.21, -4.722], [7.69, 0.888, -2.832], [9.227, 3.552, -2.832], [10.765, 6.215, -2.832], [1.538, 0.888, -2.832], [3.076, 3.552, -2.832], [4.614, 6.215, -2.832], [4.614, 0.888, -2.832], [6.152, 3.552, -2.832], [7.69, 6.215, -2.832], [0.0, 0.0, -2.209], [1.538, 2.664, -2.209], [3.076, 5.327, -2.209], [3.076, 0.0, -2.209], [4.614, 2.664, -2.209], [6.152, 5.327, -2.209], [6.152, 0.0, -2.209], [7.69, 2.664, -2.209], [9.227, 5.327, -2.209], [0.0, 0.0, -0.315], [1.538, 2.664, -0.315], [3.076, 5.327, -0.315], [3.076, 0.0, -0.315], [4.614, 2.664, -0.315], [6.152, 5.327, -0.315], [6.152, 0.0, -0.315], [7.69, 2.664, -0.315], [9.227, 5.327, -0.315], [7.69, 0.888, 0.315], [9.227, 3.552, 0.315], [10.765, 6.215, 0.315], [1.538, 0.888, 0.315], [3.076, 3.552, 0.315], [4.614, 6.215, 0.315], [4.614, 0.888, 0.315], [6.152, 3.552, 0.315], [7.69, 6.215, 0.315], [7.69, 0.888, 2.203], [9.227, 3.552, 2.203], [10.765, 6.215, 2.203], [1.538, 0.888, 2.203], [3.076, 3.552, 2.203], [4.614, 6.215, 2.203], [4.614, 0.888, 2.203], [6.152, 3.552, 2.203], [7.69, 6.215, 2.203], [6.152, 1.776, 2.826], [7.69, 4.44, 2.826], [9.227, 7.103, 2.826], [9.227, 1.776, 2.826], [10.765, 4.44, 2.826], [12.303, 7.103, 2.826], [3.076, 1.776, 2.826], [4.614, 4.44, 2.826], [6.152, 7.103, 2.826], [6.151, 1.775, 4.722], [7.689, 4.439, 4.722], [9.228, 7.103, 4.722], [9.225, 1.775, 4.719], [10.763, 4.439, 4.722], [12.303, 7.101, 4.722], [3.075, 1.776, 4.719], [4.613, 4.439, 4.722], [6.152, 7.101, 4.719], [7.689, 0.887, 5.355], [9.225, 3.547, 5.355], [10.764, 6.214, 5.352], [1.537, 0.887, 5.347], [3.074, 3.549, 5.354], [4.616, 6.215, 5.355], [4.61, 0.89, 5.354], [6.15, 3.551, 5.358], [7.688, 6.216, 5.355], [1.535, 0.886, 7.229], [4.615, 0.893, 7.244], [7.691, 6.206, 7.244], [3.078, 3.555, 7.244], [7.68, 0.887, 7.244], [9.217, 3.548, 7.245], [4.616, 6.208, 7.245], [6.151, 3.55, 7.25], [10.763, 6.213, 7.243], [3.079, 5.326, 7.855], [6.143, 0.002, 7.856], [9.232, 0.002, 7.859], [9.223, 5.318, 7.858], [3.068, 0.003, 7.862], [1.534, 2.653, 7.861], [4.613, 2.669, 7.876], [7.679, 2.658, 7.877], [6.158, 5.322, 7.877], [7.68, 7.98, 9.746], [9.22, 0.01, 9.745], [1.547, 2.664, 9.747], [12.299, 5.34, 9.761], [10.752, 7.974, 9.762], [9.238, 5.32, 9.764], [4.604, 2.651, 9.78], [6.144, 5.339, 9.784], [7.698, 2.655, 9.784], [10.764, 6.211, 10.319], [4.618, 6.205, 10.395], [3.049, 3.564, 10.402], [7.684, 0.855, 10.403], [9.212, 3.547, 10.409], [4.619, 0.898, 10.419], [7.716, 6.228, 10.422], [6.15, 3.55, 10.492], [1.533, 0.884, 10.53], [7.466, 4.916, 12.356], [6.671, 1.6, 12.364], [4.197, 3.922, 12.379], [3.432, 0.42, 12.422], [10.095, 2.677, 12.425], [4.805, 7.331, 12.431], [10.725, 6.136, 12.523], [3.48, 5.761, 13.51], [2.87, 2.346, 13.503], [5.45, 0.047, 13.512], [6.744, 6.849, 13.504], [8.713, 1.24, 13.512], [9.399, 4.609, 13.525], [6.116, 3.474, 13.594], [8.068, 3.081, 15.007], [5.482, 5.372, 15.009], [4.785, 1.98, 15.015], [12.046, 7.695, 15.037], [8.724, 6.506, 15.037], [11.403, 4.218, 15.037], [1.496, 0.813, 15.06], [4.789, 7.292, 16.233], [3.465, 0.427, 16.236], [6.767, 1.566, 16.245], [4.13, 3.86, 16.245], [10.075, 2.709, 16.237], [7.434, 5.002, 16.25], [10.723, 6.139, 16.227], [2.819, 2.334, 17.634], [6.11, 3.476, 17.624], [9.399, 4.615, 17.619], [6.769, 6.897, 17.63], [3.478, 5.757, 17.616], [5.452, 0.055, 17.62], [8.746, 1.199, 17.633], [1.496, 0.811, 18.921], [4.79, 1.952, 18.92], [8.088, 3.094, 18.919], [5.452, 5.381, 18.924], [11.383, 4.239, 18.924], [8.749, 6.522, 18.924], [12.043, 7.661, 18.922], [4.136, 3.854, 20.229], [7.424, 5.0, 20.228], [10.722, 6.14, 20.21], [3.477, 0.43, 20.224], [4.789, 7.279, 20.222], [6.77, 1.577, 20.228], [10.068, 2.72, 20.226], [2.806, 2.335, 21.603], [6.11, 3.475, 21.589], [9.408, 4.626, 21.607], [6.775, 6.909, 21.604], [3.464, 5.76, 21.61], [5.46, 0.045, 21.606], [8.752, 1.185, 21.606]]}}], "notes_on_the_results": {"notes": ["the search could add or remove atoms at the chemical potentials given, as if from a reservoir, and the interface energy includes what that gained; had the two crystals been their only source, with pure elements left over, the same cells would give 2.12 J/m², or less if those elements reacted in turn"]}, "run_times": ["structure search with the learned potential PET-MAD, 2 runs (98 to 239 atoms): 579 to 1,032 s each on 16 vCPUs (AMD EPYC, Intel Xeon).", "r²SCAN relaxation in our DFT code (239 atoms): 320 s on 16 vCPUs (AMD EPYC).", "r²SCAN single point in our DFT code (239 atoms): 790 s on 16 vCPUs (AMD EPYC)."]}